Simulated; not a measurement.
{"formula": "Zr4Fe", "space_group": "I4/m", "property": "plasma frequency and Fermi velocity", "method": {"name": "r²SCAN", "program": "The DFT code and BoltzTraP2 26.3.1", "known_error": "In our tests on 28 metals, its plasma frequencies missed the measured ones by 13% in the median and were mostly too high, most of all in the magnets Fe and FeSn, at 1.7 and 2.6 times the measured."}, "notes": ["BoltzTraP2 interpolated the bands from 1036 irreducible k-points. The sums over the Fermi surface are at 300 K, without spin–orbit coupling. The plasma frequency is Drude's, unscreened. All electrons are taken to have one mean free path λ, which isn't calculated. Correlations that make electrons heavier are left out.", "These are the figures of the magnetic order that is given, and can change much with that order.", "The remaining notes are on the crystal's structure and ground state.", "r²SCAN puts the magnetic metals Cr, Fe and Co too low in energy beside many of their compounds, so one that has been made can seem unstable, most of all where that element is among its competing phases.", "r²SCAN can give a metal moments that are too large, or that the real one lacks, and can choose the wrong order."], "values": {"plasma_frequency_eV": 3.26, "rms_fermi_velocity_1e5_m_per_s": 2.73, "resistivity_times_mean_free_path_1e-16_ohm_m2": 13.7, "lowest_plasma_frequency_eV": 2.98, "highest_plasma_frequency_eV": 3.76, "resistivity_times_mean_free_path_along_best_axis_1e-16_ohm_m2": 10.6, "resistivity_times_mean_free_path_along_worst_axis_1e-16_ohm_m2": 16.0}, "structure": {"cell": {"a": 7.883, "c": 3.303}, "sites": [["Zr", "8h", 0.2292, 0.4178, 0], ["Fe", "2a", 0, 0, 0]], "relaxed_in": "r²SCAN", "starting_structure": "a calculated one from the Alexandria database"}, "ground_state": {"method": "r²SCAN", "program": "dft", "energy_above_hull_meV_per_atom": 85, "magnetic_order": "antiferromagnetic"}, "notes_on_the_results": {"notes": ["The plasma frequency is 2.98 eV in the ab plane and 3.76 along c, with a root mean square of 3.26. On their own k-mesh, these sums have 1.12 states per eV and atom at the Fermi level.", "The resistivity times λ is 16.0 × 10⁻¹⁶ Ω m² in the ab plane and 10.6 along c, with a harmonic mean of 13.7."]}, "run_times": {"this_property": ["r²SCAN single point with band energies, 8 runs (10 atoms, 450 k-points, spin-polarised): from 14 s (bands at 56 k-points) to 39 s (bands at 518 k-points) on 16 vCPUs (AMD EPYC), summing to 3.6 min.", "BoltzTraP2, band interpolation and Boltzmann transport, 4 runs (10 atoms, 20 bands): from 4 s (56 irreducible k-points) to 12 s (1,036 irreducible k-points) on 4 vCPUs (AMD EPYC), summing to 24 s.", "Together these used 59 vCPU-minutes."]}}